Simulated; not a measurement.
{"formula": "VFePd6", "space_group": "P4/mmm", "property": "magnetocrystalline anisotropy and orbital moments", "method": {"name": "r²SCAN with spin–orbit coupling, in the projected form, by second variation, summed by tetrahedra", "program": "dft", "known_error": "On 20 ferromagnetic metals in our tests, given their measured structures and orders, it had the measured easy direction for 16 and the anisotropy constant within a factor of two for 10, but another order can reverse its sign. r²SCAN has no unique form for spins that can tilt. On 60 random magnets with small cells, in the DFT code but with smearing, older PAW data and coarser k-meshes, the spin–orbit part in its multicollinear form, which we trust less, differed from the projected form's by a median of 21%, and had the other sign for 6. In the projected form, second variation came within 10% of self-consistent runs for 56 of the 58 of those that had both."}, "notes": ["Spin–orbit coupling is added to the collinear state by second variation. In r²SCAN the spin moments within atomic spheres are V 1.55, Fe 3.62, Pd2 0.26, Pd3 0.13 μB. The magnetic atoms are taken to be those of V and Fe.", "The anisotropy is for 0 K, and includes the dipolar energy. We haven't tested the orbital moments against measurements.", "An element's sites are numbered as they come in the structure.", "The remaining notes are on the crystal's structure and ground state.", "r²SCAN puts the magnetic metals Cr, Fe and Co too low in energy beside many of their compounds, so one that has been made can seem unstable, most of all where that element is among its competing phases.", "r²SCAN can give a metal moments that are too large, or that the real one lacks, and can choose the wrong order."], "caution": "Some of these results are doubtful; see the notes after them.", "values": {"anisotropy_constant_MJ_per_m3": 0.12, "anisotropy_energy_meV_per_magnetic_atom": 0.044, "easy_axis": "c", "direction_is_clear_of_the_k_point_error": false, "spin_magnetisation_T": 0.6, "orbital_moments_μB": {"spins along c": {"V": 0.018, "Fe": 0.06, "Pd1": -0.021, "Pd2": 0.031, "Pd3": 0.006}, "spins along a": {"V": 0.016, "Fe": 0.057, "Pd1": -0.014, "Pd2": 0.027, "Pd3": 0.009}}}, "structure": {"cell": {"a": 3.857, "c": 7.767}, "sites": [["V", "1a", 0, 0, 0], ["Fe", "1b", 0, 0, 0.5], ["Pd", "1c", 0.5, 0.5, 0], ["Pd", "1d", 0.5, 0.5, 0.5], ["Pd", "4i", 0, 0.5, 0.2495]], "relaxed_in": "r²SCAN", "starting_structure": "a calculated one from the Alexandria database"}, "ground_state": {"method": "r²SCAN", "program": "dft", "energy_above_hull_meV_per_atom": 1, "magnetic_order": "ferromagnetic"}, "notes_on_the_results": {"notes": ["The easy axis comes out as c. Spins at right angles to it, along a, cost 0.044 meV per magnetic atom more, so K = 0.122 MJ/m³, to within about 0.072 from the k-points and how they are summed. K is too near its error, so which direction is easier isn't settled.", "In meV per magnetic atom, the energy along a less that along c is made of +0.061 from spin–orbit coupling in second variation with smearing, −0.008 from removing the smearing and −0.009 from the dipolar fields between the atoms (without a sample's shape). Half the change in each element's spin–orbit energy is V −0.015, Fe +0.032, Pd +0.067. That splits what two elements cause together equally between them, and would add up to the first part if second order were exact. Here the shares add up to +0.084, which is far from it, so they are at best a rough guide to which element causes the anisotropy.", "Orbital moments are means over a site's atoms, projected on orthogonalised (Löwdin) atomic orbitals, in second variation, and positive where parallel to the atom's spin.", "The anisotropy field 2|K|/M would be 0.51 T and the hardness 0.65, but no field, magnetic hardness or energy product is given as a value, since K's sign isn't settled.", "The dipolar part is summed over the spin density of the run without spin–orbit coupling. It leaves out each atom's field on itself, taking an atom to be all the points that lie nearest to it.", "In its projected form, r²SCAN sees the spin density only along the direction that is being tested, so a tilt of the spins away from that direction has no exchange field.", "The finest k-mesh has 3,456 points. The directions' energies are summed on it by tetrahedra, which have no smearing but converge more slowly with the k-mesh. The density, the spin and orbital moments and the elements' shares have a Gaussian smearing of 0.1 eV. The PAW data and the cutoff, of 561 eV, are the defaults of the DFT code."]}, "run_times": {"this_property": ["r²SCAN single point (8 atoms, 432 k-points, spin-polarised): 30 s on 4 vCPUs (Intel Xeon).", "NumPy and SciPy, dipolar sum over the spin density: 5 s on 4 vCPUs (Intel Xeon).", "r²SCAN single point with force-theorem magnetic anisotropy, continued from the converged state (8 atoms, 432 k-points, 3,456-point k-mesh for the non-self-consistent bands, spin-polarised): 3.6 min on 4 vCPUs (Intel Xeon).", "Together these used 17 vCPU-minutes."]}}